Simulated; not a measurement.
{"formula": "AgCoF4", "space_group": "Cmmm", "property": "relaxed structure and formation energy", "method": {"name": "r²SCAN+U (U = 2.3 eV on Co)", "program": "dft", "known_error": "On oxides and halides with a U in our tests, it missed measured formation enthalpies by 0.03 eV per atom and volumes by 1% on average. Its competing phases and elements may have used one too. Put on one zero, their energies agreed within 0.13 meV per atom in nine of ten, but about one magnetic run in fifty ended in another state."}, "notes": ["A learned potential took the relaxation's first steps, and DFT finished it. No distortion of lower symmetry was looked for, except any that an order of spins or orbitals brings, so the crystal may be unstable against one.", "The hull is built from a list of measured and predicted phases of these elements, in the same method. Most of those were relaxed by a learned potential and then loosely by DFT, which in a few left the potential's cell as it was.", "The energies of the metals with a U, and of O₂, F₂ and Cl₂, each have a shift that is fitted to measured formation enthalpies.", "In our tests on fluorides of Cr and Co, the method favoured the metal's higher valence by about 0.2 eV per metal atom, which bears on the energy above the hull.", "A label such as F1 counts that element's sites, in the structure's order.", "The formation energy is relative to fcc Ag, Co's fitted energy and F₂'s fitted energy.", "Its gap is called direct or indirect in the zone of the magnetic cell, which is twice as large as the crystal's primitive cell and folds its bands.", "In our tests on five chlorides and bromides, the gap in r²SCAN with a U was up to 1.5 eV too narrow. We have tested no fluoride, whose gap may be several eV too narrow.", "r²SCAN+U can choose the wrong magnetic order, or give one to a crystal that really has none."], "caution": "Some of these results are doubtful; see the notes after them.", "values": {"formation_energy_eV_per_atom": -1.833, "energy_above_hull_meV_per_atom": 27, "band_gap_eV": 0.73, "gap_is_direct": false, "least_direct_gap_eV": 0.83, "density_g_per_cm3": 4.86, "volume_Å3_per_atom": 13.82, "magnetic_order": "antiferromagnetic", "kind_of_order_is_decided_in_this_method": true, "net_moment_μB_per_formula_unit": 0.0, "dimensions_of_bonding": 3, "is_polar": false, "nearest_neighbours_Å": {"Co–F": 1.83, "Ag–F": 2.4}, "neighbours": {"Ag": "6 F at 2.40 Å and 2 Ag at 3.09 Å [AgF₆ octahedron, angles 80 to 100°]", "Co": "6 F (2 at 1.83 and 4 at 2.00 Å) [CoF₆ octahedron, angles 79 to 101°]", "F1": "1 Co at 1.83 Å and 2 Ag at 2.40 Å", "F2": "2 Co at 2.00 Å (101° apart) and 1 Ag at 2.40 Å"}, "shortest_distances_of_other_pairs_Å": {"Co–Co": 3.09, "Ag–Co": 3.97}, "lowest_mixture_of_other_formulas": [{"formula": "AgF2", "space_group": "Pbca", "share_of_atoms": 0.5, "formation_energy_eV_per_atom": -1.342, "structure_is_from": "the Materials Project"}, {"formula": "CoF2", "space_group": "P4_2/mnm", "share_of_atoms": 0.5, "formation_energy_eV_per_atom": -2.363, "structure_is_from": "the Materials Project"}], "energy_above_that_mixture_meV_per_atom": 19}, "structure": {"cell": {"a": 7.32, "b": 7.334, "c": 3.09}, "sites": [["Ag", "2a", 0, 0, 0], ["Co", "2c", 0.5, 0, 0.5], ["F", "4h", 0.2501, 0, 0.5], ["F", "4i", 0, 0.3268, 0]], "relaxed_in": "r²SCAN+U (U = 2.3 eV on Co)", "before_relaxation": {"source": "a calculated one, made by putting other elements into a structure from the Materials Project or the Crystallography Open Database and relaxing it with the learned potential PET-OMat", "space_group": "Cmmm", "cell": {"a": 7.363, "b": 7.427, "c": 3.136}, "sites": [["Ag", "2a", 0, 0, 0], ["Co", "2c", 0.5, 0, 0.5], ["F", "4h", 0.2492, 0, 0.5], ["F", "4i", 0, 0.3278, 0]]}}, "notes_on_the_results": {"notes": ["Through its 6 F, Ag shares edges with 2 Ag, and corners with 8 Co. Through its 6 F, Co shares edges with 2 Co, and corners with 8 Ag.", "The crystal lies 27 meV per atom above another structure of this formula, one built by analogy with a form of AgPdF₄, in space group P2_1/c. That structure has a formation energy of −1.860 eV per atom and 12.6 Å³ per atom, and is listed with 12 atoms in its primitive cell. On its own mesh of k-points, that structure's gap is 0.6 eV in r²SCAN+U (a full calculation may find another magnetic order, and a gap that differs by about 1 eV).", "The relaxed crystal is itself among the listed phases, one from OQMD.", "Occupations of the d shells' natural orbitals, out of 1 for each spin, with U = 2.3 eV on Co: Co, majority 1.00 × 3, 0.99 × 2 and minority 1.00, 0.33, 0.19, 0.16, 0.11.", "The electrons with a U may settle in several states, and this is the lowest that a search found in this cell."]}, "run_times": {"relaxation_and_ground_state": ["r²SCAN+U single point, 20 runs: from 7 s (6 atoms, 216 k-points, light settings) to 24 s (12 atoms, 224 k-points, spin-polarised) on 4 vCPUs (AMD EPYC), summing to 4.5 min.", "r²SCAN+U single point, 2 runs (24 atoms, 64 k-points, spin-polarised, light settings): 9 to 14 s each on 16 vCPUs (AMD EPYC).", "r²SCAN+U search for the lowest filling of the orbitals, 3 runs (spin-polarised, light settings): from 12 s (6 atoms, 45 k-points) to 14 s (12 atoms, 20 k-points) on 4 vCPUs (AMD EPYC), summing to 39 s.", "r²SCAN+U relaxation, 5 runs (6 atoms): from 13 s (450 k-points, 2 steps) to 19 s (216 k-points, spin-polarised, 7 steps) on 4 vCPUs (AMD EPYC), summing to 84 s.", "r²SCAN+U single point with band energies, 2 runs (12 atoms, 224 k-points, spin-polarised): 11 s (bands at 139 k-points) and 11 s (bands at 18 k-points) on 16 vCPUs (AMD EPYC).", "Together these used 38 vCPU-minutes."]}}